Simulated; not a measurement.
{"formula": "Cu2AgAu2Al2", "space_group": "C2/m", "property": "relaxed structure and formation energy", "method": {"name": "r²SCAN", "program": "dft", "known_error": "On alloys and other crystals with few anions or none in our tests, it missed measured formation enthalpies by 0.05 eV per atom and volumes by 1.5% on average. Its competing phases and elements may have used any of our builds. Put on one zero, their energies agreed within 0.13 meV per atom in nine of ten, but about one magnetic run in fifty ended in another state."}, "notes": ["The values with spin–orbit coupling rest on a further run, with no atom moved. All the others leave it out.", "The hull is built from a list of measured and predicted phases of these elements, in the same method. Most of those were relaxed by a learned potential and then loosely by DFT, which in a few left the potential's cell as it was.", "In our tests the cohesive energies of 22 transition metals missed by 0.4 eV per atom on average, and a compound carries its elements' errors in proportion.", "The states at the Fermi level are averaged over about 0.1 eV.", "The formation energy is relative to fcc Cu, fcc Ag, fcc Au and fcc Al.", "Our list of phases has no other structure of this formula, so none was compared."], "structure": {"cell": {"a": 9.079, "b": 3.068, "c": 7.472, "beta": 91.97}, "sites": [["Cu", "4i", 0.1418, 0, 0.4575], ["Ag", "2a", 0, 0, 0], ["Au", "4i", 0.2694, 0, 0.8157], ["Al", "4i", 0.4501, 0, 0.3045]], "relaxed_in": "r²SCAN", "before_relaxation": {"source": "a calculated one from the Alexandria database", "space_group": "C2/m", "cell": {"a": 9.021, "b": 3.488, "c": 6.906, "beta": 95.81}, "sites": [["Cu", "4i", 0.1362, 0, 0.4463], ["Ag", "2a", 0, 0, 0], ["Au", "4i", 0.2746, 0, 0.8201], ["Al", "4i", 0.4371, 0, 0.3007]]}}, "values": {"formation_energy_eV_per_atom": -0.203, "energy_above_hull_meV_per_atom": 56, "cohesive_energy_eV_per_atom": 3.73, "band_gap_eV": 0.0, "states_at_fermi_level_per_eV_per_atom": 0.24, "unenhanced_sommerfeld_coefficient_mJ_per_K2_per_mol_of_atoms": 0.57, "density_g_per_cm3": 10.9, "volume_Å3_per_atom": 14.86, "magnetic_order": "none", "formation_energy_with_spin_orbit_eV_per_atom": -0.212, "band_gap_with_spin_orbit_eV": 0.0, "states_at_fermi_level_with_spin_orbit_per_eV_per_atom": 0.25, "dimensions_of_bonding": 3, "is_polar": false, "nearest_neighbours_Å": {"Cu–Al": 2.51, "Au–Al": 2.65, "Ag–Al": 2.79}, "neighbours": {"Cu": "4 Al (2 at 2.51 and 2 at 2.56 Å), 3 Cu (2 at 2.56 and 1 at 2.67 Å) and 3 Au (2 at 2.70 and 1 at 2.88 Å)", "Ag": "4 Al at 2.79 Å, 6 Au (2 at 2.85 and 4 at 2.90 Å) and 2 Ag at 3.07 Å [cuboctahedron]", "Au": "3 Al (2 at 2.65 and 1 at 2.73 Å), 3 Cu (2 at 2.70 and 1 at 2.88 Å), 3 Ag (1 at 2.85 and 2 at 2.90 Å) and 4 Au (2 at 3.07 and 2 at 3.18 Å)", "Al": "4 Cu (2 at 2.51 and 2 at 2.56 Å), 3 Au (2 at 2.65 and 1 at 2.73 Å), 2 Ag at 2.79 Å and 3 Al (1 at 3.03 and 2 at 3.07 Å) [1 more Cu at 3.06 Å]"}, "shortest_distances_of_other_pairs_Å": {"Cu–Ag": 3.61}, "lowest_mixture_of_other_formulas": [{"formula": "Cu2AuAl", "space_group": "Pmmn", "share_of_atoms": 0.571, "formation_energy_eV_per_atom": -0.245, "structure_is_by_analogy": true}, {"formula": "Ag3Au", "space_group": "Pm-3m", "share_of_atoms": 0.191, "formation_energy_eV_per_atom": -0.059, "structure_is_from": "the Materials Project"}, {"formula": "AuAl2", "space_group": "Fm-3m", "share_of_atoms": 0.186, "formation_energy_eV_per_atom": -0.483, "structure_is_from": "the Materials Project"}, {"formula": "Au7Al4", "space_group": "P2_1/m", "share_of_atoms": 0.052, "formation_energy_eV_per_atom": -0.349, "structure_is_from": "our own calculations"}], "energy_above_that_mixture_meV_per_atom": 56}, "notes_on_the_results": {"notes": ["DFT reaches this structure both by itself and after a learned potential has taken the relaxation's first steps. No distortion of lower symmetry was looked for, except any that an order of spins or orbitals brings, so the crystal may be unstable against one.", "No lower state came from starting with parallel spins."]}, "run_times": {"relaxation_and_ground_state": ["The learned potential PET-MAD, first guess at the structure, which DFT may not use (7 atoms): 12 s on 4 vCPUs (Intel Xeon).", "r²SCAN single point, 5 runs (7 atoms): from 8 s (324 k-points, light settings) to 15 s (108 k-points, spin-polarised) on 4 vCPUs, summing to 62 s.", "r²SCAN single point (7 atoms, 864 k-points): 9 s on 16 vCPUs (AMD EPYC).", "r²SCAN relaxation, 4 runs (7 atoms): from 10 s (384 k-points, 5 steps) to 29 s (432 k-points, 10 steps) on 16 vCPUs (AMD EPYC), summing to 68 s.", "r²SCAN relaxation (7 atoms, 144 k-points, 5 steps): 14 s on 4 vCPUs (AMD EPYC).", "r²SCAN single point with band energies (7 atoms, 432 k-points, bands at 571 k-points): 10 s on 16 vCPUs (AMD EPYC).", "r²SCAN single point with density of states (7 atoms, 192 k-points, 1,536-point k-mesh for the density of states): 8 s on 16 vCPUs (AMD EPYC).", "r²SCAN+SOC single point with density of states (7 atoms, 192 k-points, 1,536-point k-mesh for the density of states): 25 s on 16 vCPUs (AMD EPYC).", "Together these used 38 vCPU-minutes."]}}